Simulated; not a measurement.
{"formula": "K2TeF7", "space_group": "C2/c", "property": "relaxed structure and formation energy", "method": {"name": "r²SCAN", "program": "dft", "known_error": "On oxides and halides in our tests, it missed measured formation enthalpies by 0.07 eV per atom and volumes by 1% on average. Its competing phases and elements may have used any of our builds. Put on one zero, their energies agreed within 0.13 meV per atom in nine of ten, but about one magnetic run in fifty ended in another state."}, "notes": ["The values with spin–orbit coupling rest on a further run, with no atom moved and the spins started along c. All the others leave it out.", "The hull is built from a list of measured and predicted phases of these elements, in the same method. Most of those were relaxed by a learned potential and then loosely by DFT, which in a few left the potential's cell as it was.", "A label such as F1 counts that element's sites, in the structure's order.", "The formation energy is relative to bcc K, trigonal Te and F₂ molecules.", "Our list of phases has no other structure of this formula, so none was compared.", "r²SCAN can choose the wrong magnetic order, or give one to a crystal that really has none."], "caution": "Some of these results are doubtful; see the notes after them.", "structure": {"cell": {"a": 13.642, "b": 6.798, "c": 9.143, "beta": 129.04}, "sites": [["K", "8f", 0.1825, 0.0553, 0.2716], ["Te", "4e", 0, 0.59, 0.25], ["F", "4e", 0, 0.8856, 0.25], ["F", "8f", 0.0837, 0.3496, 0.0186], ["F", "8f", 0.1157, 0.345, 0.3888], ["F", "8f", 0.1588, 0.3399, 0.7924]], "relaxed_in": "r²SCAN", "before_relaxation": {"source": "a calculated one from the Alexandria database", "space_group": "C2/c", "cell": {"a": 13.886, "b": 6.997, "c": 9.705, "beta": 129.35}, "sites": [["K", "8f", 0.1874, 0.0735, 0.2804], ["Te", "4e", 0, 0.6151, 0.25], ["F", "4e", 0, 0.907, 0.25], ["F", "8f", 0.0941, 0.3361, 0.0115], ["F", "8f", 0.1176, 0.376, 0.3689], ["F", "8f", 0.1483, 0.3149, 0.7648]]}}, "values": {"formation_energy_eV_per_atom": -2.51, "energy_above_hull_meV_per_atom": 69, "cohesive_energy_eV_per_atom": 3.52, "band_gap_eV": 0.66, "gap_is_direct": false, "least_direct_gap_eV": 0.75, "density_g_per_cm3": 3.42, "volume_Å3_per_atom": 16.47, "magnetic_order": "antiferromagnetic", "kind_of_order_is_decided_in_this_method": true, "net_moment_μB_per_formula_unit": 0.0, "formation_energy_with_spin_orbit_eV_per_atom": -2.501, "band_gap_with_spin_orbit_eV": 0.66, "dimensions_of_bonding": 3, "is_polar": false, "nearest_neighbours_Å": {"Te–F": 1.99, "K–F": 2.63}, "neighbours": {"K": "7 F at 2.63 to 2.85 Å [1 more F at 3.44 Å]", "Te": "7 F at 1.99 to 2.09 Å", "F1": "1 Te at 2.01 Å and 2 K at 2.64 Å", "F2": "1 Te at 1.99 Å and 2 K at 2.69 and 2.85 Å", "F3": "1 Te at 2.09 Å and 2 K at 2.63 and 2.66 Å", "F4": "1 Te at 2.00 Å and 2 K at 2.67 and 2.73 Å"}, "lowest_mixture_of_other_formulas": [{"formula": "K2TeF8", "space_group": "Pnma", "share_of_atoms": 0.55, "formation_energy_eV_per_atom": -2.511, "structure_is_by_analogy": true}, {"formula": "K2TeF6", "space_group": "P31c", "share_of_atoms": 0.45, "formation_energy_eV_per_atom": -2.663, "structure_is_by_analogy": true}], "energy_above_that_mixture_meV_per_atom": 69}, "notes_on_the_results": {"notes": ["DFT reaches this structure both by itself and after a learned potential has taken the relaxation's first steps. No distortion of lower symmetry was looked for, except any that an order of spins or orbitals brings, so the crystal may be unstable against one.", "The band gap is indirect, from a point near k = (0.89, 0.47, −0.5) to the zone-boundary point k = (0, 0, 0.5). The least direct gap lies at the zone-boundary point k = (1, 0, −0.5). Here k is in the reciprocal axes of the conventional cell.", "Where a spin is spread over several atoms, as here, the gap in r²SCAN was typically about half of HSE06's in our tests.", "By the formula's charges, its Te has a partly filled s shell, so in the real crystal those ions may split into two valences, and have no moments. In our tests the lowest forms of BaBiO₃, SrBiO₃ and BiO₂ had two Bi sites and no moments."]}, "run_times": {"relaxation_and_ground_state": ["The learned potential PET-MAD, first guess at the structure, which DFT may not use (20 atoms): 13 s on 4 vCPUs (AMD EPYC).", "r²SCAN single point, 2 runs (20 atoms): 19 s (45 k-points, light settings) and 38 s (36 k-points, spin-polarised) on 4 vCPUs (Intel Xeon).", "r²SCAN single point, 15 runs (spin-polarised): from 5 s (20 atoms, 45 k-points, light settings) to 42 s (20 atoms, 135 k-points) on 16 vCPUs, summing to 3.1 min.", "r²SCAN relaxation, 3 runs (20 atoms, spin-polarised): from 13 s (36 k-points, 8 steps) to 18 s (60 k-points, 6 steps) on 16 vCPUs, summing to 45 s.", "r²SCAN single point with band energies, 3 runs (20 atoms, spin-polarised): from 11 s (45 k-points, bands at 13 k-points) to 70 s (135 k-points, bands at 108 k-points) on 16 vCPUs, summing to 1.7 min.", "r²SCAN+SOC single point with band energies (20 atoms, 45 k-points, bands at 13 k-points): 63 s on 16 vCPUs (Intel Xeon).", "Together these used 1.8 vCPU-hours."]}}